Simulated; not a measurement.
{"formula": "C10H10N2O8", "space_group": "P-1", "property": "relaxed structure and formation energy", "method": {"name": "r²SCAN+rVV10", "program": "dft", "known_error": "On molecular and organic crystals with hydrogen in our tests, none with a Hubbard U, it put 14 formation energies 0.1 eV per atom below their measured enthalpies, and made volumes 5% too small, on average. Its competing phases and elements may have used any of our builds. Put on one zero, their energies agreed within 0.13 meV per atom in nine of ten, but about one magnetic run in fifty ended in another state."}, "notes": ["The hull is built from a list of measured and predicted phases of these elements, in the same method. Most of those were relaxed by a learned potential and then loosely by DFT, which in a few left the potential's cell as it was.", "The formation energy leaves out zero-point energy, which matters with so much hydrogen, and in our tests those of compounds rich in N–H bonds lay 0.06 to 0.19 eV per atom below their measured enthalpies.", "The cohesive energy is relative to free atoms, and not to free molecules.", "An organic compound can lie far above the hull and still keep, since its bonds change only over high barriers.", "The groups are judged by their atoms' distances, and leave out bonds to metals.", "A label such as C1 counts that element's sites, in the structure's order.", "The formation energy is relative to graphite, H₂ molecules, O₂ molecules and N₂ molecules.", "Our list of phases has no other structure of this formula, so none was compared.", "In a crystal of molecules, the gap in r²SCAN+rVV10 was typically 35 to 45% narrower than by G₀W₀ in our tests."], "values": {"formation_energy_eV_per_atom": -0.613, "energy_above_hull_meV_per_atom": 169, "cohesive_energy_eV_per_atom": 5.04, "band_gap_eV": 2.66, "gap_is_direct": true, "least_direct_gap_eV": 2.66, "density_g_per_cm3": 1.8, "volume_Å3_per_atom": 8.82, "magnetic_order": "none", "covalent_groups_of_non_metals_per_formula_unit": {"C10H6N2O6": 1, "H2O": 2}, "dimensions_of_bonding": 0, "is_polar": false, "nearest_neighbours_Å": {"H–O": 0.97, "H–N": 1.05, "C–H": 1.08, "C–O": 1.22, "C–N": 1.3, "C–C": 1.38}, "neighbours": {"C1, C2, C7 and C8": "3 C at 1.38 to 1.50 Å", "C3 and C10": "2 O at 1.22 to 1.32 Å (124 to 125° apart) and 1 C at 1.49 to 1.50 Å", "C4 and C9": "1 O at 1.26 to 1.32 Å, 1 N at 1.30 to 1.34 Å and 1 C at 1.44 to 1.45 Å", "C5 and C6": "1 H at 1.08 Å and 2 C at 1.38 to 1.40 Å (C–C–C 119 to 120°)", "H1, H4 and H10": "1 O at 0.98 to 1.02 Å, facing 1 O at 1.55 to 1.74 Å (O–H···O 170 to 173°)", "H2 and H3": "1 C at 1.08 Å", "H5": "1 N at 1.05 Å, facing 1 O at 1.63 Å (N–H···O 172°)", "H6 and H9": "1 O at 0.97 Å, facing 1 O at 2.06 to 2.09 Å (O–H···O 147 to 153°)", "H7": "1 O at 0.98 Å, facing 1 O at 1.78 Å (O–H···O 162°)", "H8": "1 O at 1.01 Å, facing 1 N at 1.69 Å (O–H···N 177°)", "O1, O3 and O6": "1 C at 1.22 to 1.26 Å", "O2, O7 and O8": "1 H at 1.01 to 1.02 Å and 1 C at 1.31 to 1.32 Å", "O4 and O5": "2 H at 0.97 to 0.98 Å (106 to 107° apart)", "N1": "1 H at 1.05 Å, 1 C at 1.34 Å and 1 N at 1.36 Å (C–N–N 127°)", "N2": "1 C at 1.30 Å and 1 N at 1.36 Å (C–N–N 118°)"}, "lowest_mixture_of_other_formulas": [{"formula": "NH4HCO3", "space_group": "Pccn", "share_of_atoms": 0.667, "formation_energy_eV_per_atom": -0.965, "structure_is_from": "the Materials Project"}, {"formula": "C", "share_of_atoms": 0.233}, {"formula": "CO2", "space_group": "Pa-3", "share_of_atoms": 0.1, "formation_energy_eV_per_atom": -1.384, "structure_is_from": "the Materials Project"}], "energy_above_that_mixture_meV_per_atom": 169}, "structure": {"cell": {"a": 6.203, "b": 9.399, "c": 9.627, "alpha": 82.76, "beta": 87.32, "gamma": 71.97}, "sites": [["C", "2i", 0.0298, 0.2526, 0.485], ["C", "2i", 0.0483, 0.7359, 0.7994], ["C", "2i", 0.0749, 0.7322, 0.9538], ["C", "2i", 0.0821, 0.2457, 0.6318], ["C", "2i", 0.0972, 0.3358, 0.2419], ["C", "2i", 0.1233, 0.8149, 0.5579], ["C", "2i", 0.1373, 0.3297, 0.3843], ["C", "2i", 0.1634, 0.8089, 0.6993], ["C", "2i", 0.2925, 0.3996, 0.4316], ["C", "2i", 0.3296, 0.8755, 0.7501], ["H", "2i", 0.0474, 0.1607, 0.8907], ["H", "2i", 0.1819, 0.395, 0.1653], ["H", "2i", 0.2106, 0.872, 0.481], ["H", "2i", 0.2326, 0.8896, 0.2409], ["H", "2i", 0.2693, 0.3232, 0.7629], ["H", "2i", 0.3051, 0.9943, 0.1227], ["H", "2i", 0.3126, 0.4538, 0.9457], ["H", "2i", 0.4933, 0.5202, 0.3757], ["H", "2i", 0.4737, 0.2884, 0.956], ["H", "2i", 0.5278, 0.9907, 0.6986], ["O", "2i", 0.001, 0.1749, 0.7291], ["O", "2i", 0.06, 0.1476, 0.9964], ["O", "2i", 0.1972, 0.6228, 0.0247], ["O", "2i", 0.3336, 0.355, 0.9153], ["O", "2i", 0.3567, 0.9299, 0.2093], ["O", "2i", 0.3704, 0.865, 0.8746], ["O", "2i", 0.3914, 0.4708, 0.3347], ["O", "2i", 0.4289, 0.9429, 0.6504], ["N", "2i", 0.2269, 0.3191, 0.6595], ["N", "2i", 0.3346, 0.3938, 0.5639]], "relaxed_in": "r²SCAN+rVV10", "before_relaxation": {"source": "a measured one from the Crystallography Open Database", "space_group": "P-1", "cell": {"a": 6.407, "b": 9.425, "c": 9.692, "alpha": 82.84, "beta": 87.5, "gamma": 73.45}, "sites": [["C", "2i", 0.0327, 0.2528, 0.4837], ["C", "2i", 0.0437, 0.7359, 0.7986], ["C", "2i", 0.0698, 0.7309, 0.9529], ["C", "2i", 0.083, 0.2454, 0.6313], ["C", "2i", 0.1023, 0.3337, 0.2428], ["C", "2i", 0.1196, 0.8135, 0.5585], ["C", "2i", 0.1403, 0.328, 0.3847], ["C", "2i", 0.1579, 0.8076, 0.6992], ["C", "2i", 0.2942, 0.3973, 0.4328], ["C", "2i", 0.323, 0.8741, 0.7493], ["H", "2i", 0.042, 0.162, 0.9105], ["H", "2i", 0.18, 0.3813, 0.1764], ["H", "2i", 0.193, 0.8618, 0.4898], ["H", "2i", 0.247, 0.899, 0.24], ["H", "2i", 0.259, 0.319, 0.747], ["H", "2i", 0.32, 0.9791, 0.1355], ["H", "2i", 0.324, 0.4435, 0.9343], ["H", "2i", 0.474, 0.504, 0.378], ["H", "2i", 0.475, 0.314, 0.942], ["H", "2i", 0.498, 0.98, 0.6878], ["O", "2i", 0.0022, 0.1751, 0.7268], ["O", "2i", 0.0571, 0.1503, 0.9977], ["O", "2i", 0.1849, 0.6235, 0.0223], ["O", "2i", 0.3517, 0.3575, 0.9095], ["O", "2i", 0.3531, 0.9333, 0.2159], ["O", "2i", 0.3624, 0.8658, 0.8719], ["O", "2i", 0.3926, 0.4676, 0.3353], ["O", "2i", 0.4205, 0.9396, 0.6479], ["N", "2i", 0.2261, 0.3178, 0.6588], ["N", "2i", 0.3343, 0.3931, 0.5632]]}}, "measured": ["Measured at 100 K: a = 6.407 Å, b = 9.425 Å, c = 9.692 Å, α = 82.84°, β = 87.50° and γ = 73.45° (Liang et al., Acta Crystallographica E, 2008; COD 2218832). The relaxed volume is 4.9% smaller. In the measured cell, the relaxed fractional coordinates put every atom but H within 0.14 Å of its measured place, and every H within 0.27 Å. A measured place of H is often rough, above all where it was found with X-rays, which hardly see H and put it too near the atom that it is bonded to."], "notes_on_the_results": {"notes": ["DFT reaches this structure both by itself and after a learned potential has taken the relaxation's first steps. No distortion of lower symmetry was looked for, except any that an order of spins or orbitals brings, so the crystal may be unstable against one.", "The strongest bonds, judged by their lengths, form separate C₁₀H₆O₆N₂ and H₂O groups, and the shortest contact between those is H–O at 1.55 Å. Between atoms other than H it is O–O at 2.57 Å.", "No moments survive from a start with parallel spins.", "The band gap is direct, at the zone-boundary point k = (0.5, 0.5, 0.5). The valence bands are as high at a point near k = (0.31, 0.64, 0.03), to within 0.01 eV. Here k is in the reciprocal axes of the conventional cell."]}, "run_times": {"relaxation_and_ground_state": ["The learned potential PET-MAD, first guess at the structure, which DFT may not use (60 atoms): 42 s on 4 vCPUs (Intel Xeon).", "r²SCAN+rVV10 single point, 2 runs (60 atoms, spin-polarised): 12 s (16 k-points) and 19 s (24 k-points) on 16 vCPUs (Intel Xeon).", "r²SCAN+rVV10 relaxation, 5 runs (60 atoms): from 7 s (12 k-points, 3 steps) to 49 s (16 k-points, 17 steps) on 16 vCPUs, summing to 1.8 min.", "r²SCAN+rVV10 single point with band energies, 3 runs (60 atoms, 24 k-points): from 10 s (bands at 15 k-points) to 35 s (bands at 86 k-points) on 16 vCPUs, summing to 69 s.", "Together these used 59 vCPU-minutes."]}}